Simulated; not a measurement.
{"formula": "SnVO4", "space_group": "Cmmm", "property": "relaxed structure and formation energy", "method": {"name": "r²SCAN+U (U = 1 eV on V)", "program": "dft", "known_error": "On oxides and halides with a U in our tests, it missed measured formation enthalpies by 0.03 eV per atom and volumes by 1% on average. Its competing phases and elements may have used any of our builds. Put on one zero, their energies agreed within 0.13 meV per atom in nine of ten, but about one magnetic run in fifty ended in another state."}, "notes": ["A learned potential took the relaxation's first steps, and DFT finished it. No distortion of lower symmetry was looked for, except any that an order of spins or orbitals brings, so the crystal may be unstable against one.", "The values with spin–orbit coupling rest on a further run, with no atom moved and the spins started along c. All the others leave it out.", "The hull is built from a list of measured and predicted phases of these elements, in the same method. Most of those were relaxed by a learned potential and then loosely by DFT, which in a few left the potential's cell as it was.", "The energies of the metals with a U, and of O₂, F₂ and Cl₂, each have a shift that is fitted to measured formation enthalpies.", "A label such as O1 counts that element's sites, in the structure's order.", "The formation energy is relative to grey Sn, V's fitted energy and O₂'s fitted energy.", "Our list of phases has no other structure of this formula, so none was compared.", "The relaxed crystal is itself among the listed phases, one from the Materials Project.", "In our tests on six oxides and oxyhalides of Ti or V with one d electron, the gap in r²SCAN with a U was 0.1 to 0.7 eV too narrow in three, but about 0.8 too wide in the three whose measured gaps are only 0.1 to 0.2 eV.", "r²SCAN+U can choose the wrong magnetic order, or give one to a crystal that really has none.", "A U can give moments to a compound with one d electron that really has none, as it does the metal SrVO₃, and VO₂, whose ions really pair."], "caution": "Some of these results are doubtful; see the notes after them.", "structure": {"cell": {"a": 6.476, "b": 6.521, "c": 3.107}, "sites": [["Sn", "2a", 0, 0, 0], ["V", "2c", 0.5, 0, 0.5], ["O", "4h", 0.208, 0, 0.5], ["O", "4i", 0, 0.3138, 0]], "relaxed_in": "r²SCAN+U (U = 1 eV on V)", "before_relaxation": {"source": "a calculated one from the Materials Project", "space_group": "Cmmm", "cell": {"a": 6.488, "b": 6.531, "c": 3.111}, "sites": [["Sn", "2a", 0, 0, 0], ["V", "2c", 0.5, 0, 0.5], ["O", "4h", 0.208, 0, 0.5], ["O", "4i", 0, 0.3139, 0]]}}, "values": {"formation_energy_eV_per_atom": -2.189, "energy_above_hull_meV_per_atom": 27, "band_gap_eV": 1.16, "gap_is_direct": false, "least_direct_gap_eV": 1.27, "density_g_per_cm3": 5.91, "volume_Å3_per_atom": 10.94, "magnetic_order": "ferromagnetic", "kind_of_order_is_decided_in_this_method": true, "net_moment_μB_per_formula_unit": 1.0, "formation_energy_with_spin_orbit_eV_per_atom": -2.185, "band_gap_with_spin_orbit_eV": 1.16, "dimensions_of_bonding": 3, "is_polar": false, "nearest_neighbours_Å": {"V–O": 1.89, "Sn–O": 2.05}, "neighbours": {"Sn": "6 O (2 at 2.05 and 4 at 2.06 Å) [SnO₆ octahedron, angles 82 to 98°]", "V": "6 O (2 at 1.89 and 4 at 1.97 Å) [VO₆ octahedron, angles 76 to 104°]", "O1": "1 V at 1.89 Å and 2 Sn at 2.06 Å", "O2": "2 V at 1.97 Å and 1 Sn at 2.05 Å"}, "shortest_distances_of_other_pairs_Å": {"Sn–Sn": 3.11, "V–V": 3.11, "Sn–V": 3.59}, "lowest_mixture_of_other_formulas": [{"formula": "SnO2", "space_group": "P4_2/mnm", "share_of_atoms": 0.5, "formation_energy_eV_per_atom": -1.968, "structure_is_from": "the Materials Project"}, {"formula": "VO2", "space_group": "P2_1/c", "share_of_atoms": 0.5, "formation_energy_eV_per_atom": -2.465, "structure_is_from": "our own calculations"}], "energy_above_that_mixture_meV_per_atom": 27}, "notes_on_the_results": {"notes": ["Through its 6 O, Sn shares edges with 2 Sn, and corners with 8 V. Through its 6 O, V shares edges with 2 V, and corners with 8 Sn.", "Occupations of the d shells' natural orbitals, out of 1 for each spin, with U = 1 eV on V: V, majority 0.98, 0.36, 0.30, 0.22 × 2 and minority 0.30, 0.29, 0.17, 0.16, 0.08.", "The electrons with a U may settle in several states, and this is the lowest that a search found in this cell.", "The band gap is indirect, from a point near k = (0, 1, 0.22) to a point near k = (0.53, 0, 0.1). Both edges of the gap belong to the majority spin. The least direct gap within one spin lies at a point near k = (0.76, 0, 0.21). Here k is in the reciprocal axes of the conventional cell."]}, "run_times": {"relaxation_and_ground_state": ["r²SCAN+U single point, 15 runs: from 5 s (6 atoms, 128 k-points, light settings) to 14 s (24 atoms, 32 k-points, spin-polarised, light settings) on 4 vCPUs (AMD EPYC), summing to 2.1 min.", "r²SCAN+U single point, 2 runs (spin-polarised): 11 s (12 atoms, 288 k-points) and 15 s (24 atoms, 144 k-points) on 16 vCPUs (AMD EPYC).", "r²SCAN+U search for the lowest filling of the orbitals, 2 runs (6 atoms, 54 k-points, spin-polarised, light settings): 4 to 8 s each on 4 vCPUs (AMD EPYC).", "r²SCAN+U relaxation (6 atoms, 128 k-points, spin-polarised, 7 steps): 11 s on 4 vCPUs (AMD EPYC).", "r²SCAN+U single point with band energies, 4 runs (6 atoms, spin-polarised): from 7 s (90 k-points, bands at 21 k-points) to 14 s (576 k-points, bands at 156 k-points) on 4 vCPUs (AMD EPYC), summing to 43 s.", "r²SCAN+U+SOC single point with band energies (6 atoms, 90 k-points, bands at 21 k-points): 29 s on 4 vCPUs (AMD EPYC).", "Together these used 22 vCPU-minutes."]}}